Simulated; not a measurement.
{"title": "The residual resistivity of Re2Al (C11b) with a long-range order of 0.74", "composition, at.%": {"Al": 33.3, "Re": 66.7}, "the perfect crystal": "Re2Al (C11b), I4/mmm (139)", "series": ["The residual resistivity of Re2Al (C11b) as it loses its order", "The residual resistivity of aluminides with a long-range order of about 0.75"], "method": "The Kubo–Greenwood formula, summed by our own script on the levels and velocities of plane-wave PAW DFT in VASP 6.6.1, in r²SCAN, PBEsol and LDA, all on structures that PBEsol relaxed at 400 eV on 2×2×2 k-points. Each method has one self-consistent run on each cell, on 8 other inequivalent k-points, at 400 eV, with a Gaussian smearing of 0.1 eV and the PBE PAW datasets Al and Re. The runs have no spin, and no moments were tried. A periodic cell conducts perfectly by itself, so each one's conductivity, as a mean over directions, was summed with an added scattering rate η of 0.1 to 0.5 eV (a Lorentzian's half width), and fitted to 1/(ρ + aη) + cη. The result is the cells' mean ρ, and the extrapolation is our own. The atoms are at rest, so it leaves out phonons, as well as grain boundaries, surfaces, spin–orbit coupling and localisation beyond the cell.", "structures found by": "Three supercells of different shapes each had 70 Al and 140 Re sites. In each, 12 random atoms of each element swapped places. The long-range order is 1 less the shares of each element's sites that hold the other, so that 0 is random. Each cell was shaken and relaxed on the learned potential PET-MAD, and PBEsol then relaxed its atoms and its cell. The disorder is frozen in, and wasn't annealed. We didn't calculate whether the crystal would hold so much, or would hold it in this form, so a real film may instead have other defects, clusters or a second phase.", "our tests": "We compared about 680 of our results with about 3 defects for each 100 sites, in PBEsol, with the dilute limit by another method and program, which they needn't match exactly. In hosts with ample carriers, about 530 defects with no spin gave a median of 0.99 times that limit, with four fifths between 0.78 and 1.22 times, and all between 0.3 and 2.5. Another 70 weak scatterers, whose limit is under 5 µΩ·cm, gave 0.8 to 2.3 times, and 34 that were run with spin 0.2 to 1.9. In semimetals and other hosts with few carriers, 46 gave 0.1 to 3.3 times. That leaves out the cases that we call unresolved and ten whose guests lay in another place, and no larger amount was compared. The functionals share these errors, so their spread is no bound on them.", "lab check": "This method narrowly passed its lab check on crystals. r²SCAN (or PBEsol, for three with moments) was off by a factor of 1.32 on average, where our limit for passing is 1.35, against the measured residual resistivities of 21 crystals with 2 to 26% of vacancies or solutes. It gave 0.6 to 1.3 times the measured value, but 3.5 times for one nitride whose perfect crystal is unstable. It put in the right order all ten pairs that differ only in amount, and whose measured values differ by over 20%. None had interstitials or exchanged atoms, and none was of NiAl, TiN, Ru, Mo, Rh or Ir.", "doubts": ["Some of these results are doubtful; see the notes after them."], "results": {"r²SCAN": {"the residual resistivity, in µΩ·cm": 213, "the same from each cell alone, µΩ·cm": [222, 219, 197], "the same from η of 0.2 to 0.6 eV, µΩ·cm": 213, "the same for the perfect crystal, which should give zero, µΩ·cm": 0.4, "states at the Fermi level, per eV and atom": 0.46, "the perfect crystal's states there": 0.45, "energy over the perfect crystal, eV per atom": 0.137}, "PBEsol": {"the residual resistivity, in µΩ·cm": 205, "the same from each cell alone, µΩ·cm": [214, 212, 190], "the same from η of 0.2 to 0.6 eV, µΩ·cm": 205, "the same for the perfect crystal, which should give zero, µΩ·cm": 0.4, "states at the Fermi level, per eV and atom": 0.49, "the perfect crystal's states there": 0.46, "energy over the perfect crystal, eV per atom": 0.139}, "LDA": {"the residual resistivity, in µΩ·cm": 203, "the same from each cell alone, µΩ·cm": [211, 210, 187], "the same from η of 0.2 to 0.6 eV, µΩ·cm": 203, "the same for the perfect crystal, which should give zero, µΩ·cm": 0.4, "states at the Fermi level, per eV and atom": 0.49, "the perfect crystal's states there": 0.46, "energy over the perfect crystal, eV per atom": 0.144}}, "the methods' range, as % of their mean": 5, "the relaxed cells, in PBEsol": {"density, g/cm³": 15.5, "the perfect crystal's density, g/cm³": 15.7, "swelling over the perfect crystal with as many sites, % by volume (unsure by 0.5 points or more)": 0.9, "the largest principal strain of any cell against the perfect crystal, at equal volumes, % (unsure by up to 2 points)": 3.4, "rms move of the atoms from their sites, Å": 0.08, "shortest and typical distance from an atom of the first element to the nearest of the second, Å": {"Al–Al": [2.64, 2.73], "Al–Re": [2.52, 2.61], "Re–Re": [2.54, 2.61]}}, "the first cell": {"vectors, Å": [[0.006, 9.081, -9.328], [15.131, 0.006, -0.004], [-0.002, -12.095, -9.316]], "atoms, Å": [["Al", 0.06, -9.07, -9.35], ["Al", 15.07, 0.09, -12.4], ["Al", 2.98, -9.06, -9.39], ["Al", 6.08, 0.04, -15.65], ["Al", 9.05, -9.1, -9.34], ["Al", 0.04, -6.1, -9.33], ["Al", 1.53, -4.47, -13.99], ["Al", 2.98, -6.11, -9.33], ["Al", 4.54, -4.51, -13.97], ["Al", 6.06, -6.06, -9.34], ["Al", 7.55, -4.55, -13.97], ["Al", 9.04, -6.04, -9.34], ["Al", 10.6, -4.48, -13.94], ["Al", 13.63, -4.47, -14.05], ["Al", 15.09, -3.07, -9.29], ["Al", 1.51, -1.52, -13.92], ["Al", 1.53, 4.53, -7.74], ["Al", 4.6, -4.54, -4.68], ["Al", 6.05, -3.06, -9.29], ["Al", 7.57, -1.43, -13.98], ["Al", 7.63, -1.54, -7.67], ["Al", 7.57, -4.57, -4.68], ["Al", 9.12, -3.05, -9.38], ["Al", 10.64, -1.45, -13.98], ["Al", 10.56, -4.57, -4.66], ["Al", 12.12, -3.0, -9.35], ["Al", 13.58, -1.52, -14.01], ["Al", 13.55, -4.6, -4.65], ["Al", 1.54, 1.53, -13.91], ["Al", 1.5, -1.55, -4.68], ["Al", 2.95, -0.05, -6.31], ["Al", 4.56, 1.52, -13.95], ["Al", 4.6, -1.55, -4.71], ["Al", 6.05, 0.06, -9.24], ["Al", 7.63, 1.58, -13.98], ["Al", 7.63, 1.53, -7.64], ["Al", 7.54, -1.62, -4.74], ["Al", 9.17, -0.02, -9.33], ["Al", 9.05, -0.04, -3.09], ["Al", 10.59, 1.53, -13.98], ["Al", 10.57, -1.58, -4.66], ["Al", 12.09, -0.03, -9.32], ["Al", 13.52, 1.56, -14.0], ["Al", 13.63, -4.46, -17.11], ["Al", 15.08, 3.09, -9.29], ["Al", 0.08, -12.04, -9.34], ["Al", 1.51, 1.5, -4.65], ["Al", 3.07, 3.06, -9.35], ["Al", 3.05, -9.05, -12.37], ["Al", 3.05, -12.05, -9.31], ["Al", 6.02, 3.05, -9.24], ["Al", 6.04, -0.01, -0.02], ["Al", 7.55, 1.56, -4.72], ["Al", 9.14, 3.1, -9.29], ["Al", 9.07, -0.02, -0.04], ["Al", 9.03, -2.95, -12.34], ["Al", 10.58, 1.54, -4.64], ["Al", 12.1, 3.07, -9.3], ["Al", 12.05, 0.01, -0.03], ["Al", 13.62, 1.5, -4.66], ["Al", 0.01, 6.05, -9.31], ["Al", 3.08, 6.1, -9.33], ["Al", 4.59, -7.51, -13.98], ["Al", 6.07, 6.1, -9.31], ["Al", 7.55, 4.54, -4.68], ["Al", 9.08, 6.1, -9.32], ["Al", 10.56, 4.5, -4.67], ["Al", 12.05, 6.06, -9.33], ["Al", 12.05, 6.08, -6.27], ["Al", 13.68, -7.55, -11.03], ["Re", 0.01, 0.02, -15.47], ["Re", 2.98, 0.03, -15.49], ["Re", 3.07, 0.0, -12.29], ["Re", 6.04, -9.11, -9.39], ["Re", 6.11, 0.05, -12.4], ["Re", 9.11, 0.02, -15.57], ["Re", 9.07, 0.05, -12.36], ["Re", 12.17, -9.06, -9.48], ["Re", 12.09, 0.03, -15.58], ["Re", 12.09, 0.04, -12.38], ["Re", 15.1, -6.08, -6.17], ["Re", 15.09, 3.05, -12.39], ["Re", 1.51, -4.56, -10.87], ["Re", 1.51, -4.58, -7.74], ["Re", 3.05, -6.08, -6.19], ["Re", 3.09, 3.03, -12.41], ["Re", 4.55, -4.54, -10.85], ["Re", 4.5, -4.59, -7.81], ["Re", 6.04, -6.08, -6.29], ["Re", 6.09, 3.03, -12.4], ["Re", 7.55, -4.54, -10.91], ["Re", 7.58, -4.58, -7.74], ["Re", 9.11, -6.07, -6.26], ["Re", 9.07, 3.04, -12.37], ["Re", 10.58, -4.54, -10.92], ["Re", 10.6, -4.57, -7.84], ["Re", 12.18, -6.09, -9.49], ["Re", 12.07, -6.05, -6.28], ["Re", 12.09, 3.05, -12.39], ["Re", 13.66, -4.54, -10.89], ["Re", 13.62, -4.57, -7.77], ["Re", 15.1, -3.1, -6.16], ["Re", 15.12, -3.02, -3.13], ["Re", 1.38, -1.52, -10.92], ["Re", 1.42, -1.64, -7.77], ["Re", 1.55, -4.58, -4.64], ["Re", 1.53, 4.57, -10.88], ["Re", 2.99, -2.93, -9.41], ["Re", 3.05, -3.06, -6.25], ["Re", 3.05, -3.0, -3.13], ["Re", 4.61, -1.41, -14.02], ["Re", 4.64, -1.47, -10.82], ["Re", 4.55, -1.49, -7.72], ["Re", 4.56, 4.56, -10.89], ["Re", 4.55, 4.6, -7.73], ["Re", 6.04, -3.1, -6.3], ["Re", 6.06, -3.05, -3.1], ["Re", 7.54, -1.45, -10.78], ["Re", 7.56, 4.54, -10.83], ["Re", 7.57, 4.59, -7.71], ["Re", 9.12, -3.09, -6.26], ["Re", 9.06, -3.08, -3.05], ["Re", 10.62, -1.5, -10.92], ["Re", 10.63, -1.54, -7.72], ["Re", 10.6, 4.55, -10.89], ["Re", 10.59, 4.56, -7.73], ["Re", 12.08, -3.1, -6.22], ["Re", 12.11, -3.04, -3.12], ["Re", 13.64, -1.5, -10.89], ["Re", 13.6, -1.54, -7.73], ["Re", 13.61, 4.59, -10.87], ["Re", 13.6, 4.55, -7.68], ["Re", 0.03, 0.01, -9.29], ["Re", 0.01, 0.01, -6.25], ["Re", 0.03, -0.05, -3.13], ["Re", 1.51, 1.6, -10.86], ["Re", 1.53, 1.61, -7.74], ["Re", 1.51, -1.55, -1.54], ["Re", 1.58, -4.43, -17.03], ["Re", 2.96, -0.03, -9.33], ["Re", 3.02, -0.06, -3.13], ["Re", 4.6, 1.54, -10.84], ["Re", 4.43, 1.51, -7.73], ["Re", 4.55, -1.52, -1.59], ["Re", 4.56, -4.46, -17.06], ["Re", 6.06, 0.01, -6.22], ["Re", 6.07, -0.03, -3.13], ["Re", 7.58, 1.54, -10.76], ["Re", 7.54, -1.53, -1.6], ["Re", 7.58, -4.48, -17.05], ["Re", 9.13, -0.03, -6.15], ["Re", 10.6, 1.55, -10.86], ["Re", 10.61, 1.49, -7.75], ["Re", 10.61, -1.53, -1.61], ["Re", 10.54, -4.46, -17.04], ["Re", 12.09, 0.02, -6.19], ["Re", 12.11, 0.0, -3.09], ["Re", 13.59, 1.55, -10.85], ["Re", 13.59, 1.5, -7.76], ["Re", 13.59, -1.51, -4.73], ["Re", 13.63, -1.51, -1.53], ["Re", 15.11, 3.01, -6.2], ["Re", 0.0, 2.97, -3.14], ["Re", 0.02, -2.98, -15.58], ["Re", 15.12, -3.05, -12.43], ["Re", 1.52, 1.48, -1.61], ["Re", 1.53, -1.45, -17.05], ["Re", 3.01, 3.09, -6.15], ["Re", 3.06, -2.96, -15.51], ["Re", 3.07, -2.99, -12.38], ["Re", 4.45, 1.48, -4.71], ["Re", 4.53, 1.48, -1.61], ["Re", 4.54, -1.46, -17.07], ["Re", 6.03, 3.06, -6.26], ["Re", 6.04, 3.0, -3.14], ["Re", 6.07, -3.0, -15.5], ["Re", 6.06, -3.03, -12.39], ["Re", 7.56, 1.49, -1.59], ["Re", 7.59, -1.53, -17.09], ["Re", 9.11, 3.06, -6.23], ["Re", 9.05, -9.06, -12.4], ["Re", 9.07, -2.97, -15.45], ["Re", 10.56, 1.52, -1.59], ["Re", 10.58, -1.47, -17.13], ["Re", 12.1, 3.0, -6.23], ["Re", 12.1, 3.02, -3.11], ["Re", 12.09, -2.98, -15.61], ["Re", 12.14, -3.02, -12.41], ["Re", 13.65, 1.46, -1.56], ["Re", 13.64, -1.43, -17.09], ["Re", 0.04, 6.06, -6.31], ["Re", 15.13, -5.97, -12.52], ["Re", 1.55, -7.54, -13.97], ["Re", 1.5, -7.54, -10.98], ["Re", 1.49, -7.57, -7.73], ["Re", 3.05, 6.1, -6.27], ["Re", 3.04, -5.99, -12.44], ["Re", 4.55, -7.51, -10.92], ["Re", 4.49, -7.58, -7.78], ["Re", 6.06, -5.99, -15.57], ["Re", 6.05, -6.03, -12.44], ["Re", 7.56, -7.54, -10.91], ["Re", 7.59, -7.56, -7.79], ["Re", 9.08, -6.01, -15.53], ["Re", 9.08, -6.07, -12.42], ["Re", 10.54, -7.56, -10.89], ["Re", 10.59, -7.57, -7.85], ["Re", 12.09, -6.05, -12.47], ["Re", 13.56, 4.57, -4.7], ["Re", 13.63, -7.57, -7.73]]}, "notes_on_the_results": {"doubts": ["A cell changed its shape by 3%, which a film's surroundings might not allow."]}, "run_times": ["relaxations with the learned potential PET-MAD, and not DFT, 4 runs (210 atoms): 29 to 36 s each on 4 vCPUs (AMD EPYC).", "PBEsol relaxation, in VASP, 6 runs (210 atoms): 1,057 to 5,088 s each on 32 vCPUs (AMD EPYC).", "r²SCAN single point with optical matrix elements, in VASP, 6 runs (210 atoms): 2,362 to 6,089 s each on 32 vCPUs (AMD EPYC, Intel Xeon).", "PBEsol single point with optical matrix elements, in VASP, 6 runs (210 atoms): 2,561 to 5,025 s each on 32 vCPUs (AMD EPYC, Intel Xeon).", "LDA single point with optical matrix elements, in VASP, 6 runs (210 atoms): 2,766 to 3,943 s each on 32 vCPUs (AMD EPYC, Intel Xeon)."]}